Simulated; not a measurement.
{"formula": "Sc6SbAs5", "space_group": "C2/m", "property": "plasma frequency and Fermi velocity", "method": {"name": "r²SCAN", "program": "The DFT code and BoltzTraP2 26.3.1", "known_error": "In our tests on 28 metals, its plasma frequencies missed the measured ones by 13% in the median and were mostly too high, most of all in the magnets Fe and FeSn, at 1.7 and 2.6 times the measured."}, "notes": ["BoltzTraP2 interpolated the bands from 256 irreducible k-points. The sums over the Fermi surface are at 300 K, without spin–orbit coupling. The plasma frequency is Drude's, unscreened. All electrons are taken to have one mean free path λ, which isn't calculated. Correlations that make electrons heavier are left out."], "structure": {"cell": {"a": 6.798, "b": 11.766, "c": 6.785, "beta": 109.56}, "sites": [["Sc", "4i", 0.2608, 0, 0.7451], ["Sc", "8j", 0.2414, 0.3271, 0.7433], ["Sb", "2a", 0, 0, 0], ["As", "2d", 0, 0.5, 0.5], ["As", "4g", 0, 0.333, 0], ["As", "4h", 0, 0.1634, 0.5]], "relaxed_in": "r²SCAN", "starting_structure": "a calculated one from the Alexandria database"}, "values": {"plasma_frequency_eV": 2.63, "rms_fermi_velocity_1e5_m_per_s": 6.94, "resistivity_times_mean_free_path_1e-16_ohm_m2": 50.4, "lowest_plasma_frequency_eV": 2.59, "highest_plasma_frequency_eV": 2.66, "resistivity_times_mean_free_path_along_best_axis_1e-16_ohm_m2": 49.1, "resistivity_times_mean_free_path_along_worst_axis_1e-16_ohm_m2": 52.3}, "ground_state": {"method": "r²SCAN", "program": "dft", "energy_above_hull_meV_per_atom": 20, "magnetic_order": "none"}, "notes_on_the_results": {"notes": ["The plasma frequency is 2.66 eV at 8° from c, 2.64 at 8° from the normal to the bc plane and 2.59 along b, with a root mean square of 2.63. On their own k-mesh, these sums have 0.12 states per eV and atom at the Fermi level.", "The resistivity times λ is 49.1 × 10⁻¹⁶ Ω m² at 9° from the normal to the ab plane, 49.8 at 9° from a and 52.3 along b, with a harmonic mean of 50.4."]}, "run_times": {"this_property": ["r²SCAN single point with band energies, 3 runs (12 atoms, 192 k-points): from 13 s (bands at 94 k-points) to 31 s (bands at 320 k-points) on 16 vCPUs (AMD EPYC), summing to 65 s.", "BoltzTraP2, band interpolation and Boltzmann transport, 2 runs (12 atoms, 6 bands): 4 s (256 irreducible k-points) and 6 s (94 irreducible k-points) on 4 vCPUs (AMD EPYC).", "Together these used 18 vCPU-minutes."]}}